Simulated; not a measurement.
{"formula": "Bi2Te2Se", "space_group": "P2_1/m", "property": "Seebeck coefficient against doping and temperature", "of": {"carriers": "holes"}, "method": {"name": "Boltzmann equation at a constant relaxation time, on HSE06's bands with spin–orbit coupling, as our own script fitted them to its levels and r²SCAN's", "program": "The DFT code and BoltzTraP2 26.3.1", "known_error": "In our tests on five undoped semimetals at 300 K, it had the wrong sign in two, and missed the measured coefficients by 8 to 79 μV/K, while it gave another, Fe₂VAl, a false gap of about 1 eV. In later tests with the DFT code on ScAs and WSi₂, whose bands overlap by over 1 eV, it had the right signs, and missed their small coefficients by up to 7 μV/K. In our tests on 16 doped crystals with gaps under 1 eV in r²SCAN, it missed 66 measured coefficients by 20 μV/K in the median, and nine in ten by under 70. Our checks add no k-points between the lines that a note describes, so a value can occasionally be off by several times what they show, above all where many bands cross near an edge, as in a supercell."}, "notes": ["The undoped values hang on the gap, and the coefficient above all on the assumption that electrons and holes have the same relaxation time.", "Each mass is that of one parabolic band with as many holes and the same conductivity or Seebeck coefficient. Those are of the holes alone, and count the undoped crystal's own among them.", "The values without an axis are for grains of all orientations side by side. In so low a symmetry the axes are the conductivity's principal ones, which are found anew at each doping and temperature.", "While one sign of carrier conducts, the coefficient depends on how the relaxation time changes with energy, and not on its length. The second set of values has scattering in proportion to the density of states, which in doped crystals missed measurements by more, nearly always falling short, and sometimes had the wrong sign.", "The highest power factor is sought among the dopings of 10¹⁷ to 10²¹ per cm³ that give the coefficient the carriers' own sign, and leave the Fermi level within 0.5 eV of the gap.", "Doping only moves the Fermi level in the static crystal's bands, which is crude at 10²¹ per cm³. Phonon drag and polarons are left out, and whether the crystal can be so doped or so heated isn't calculated.", "The remaining notes are on the crystal's structure and ground state.", "The ground state's two gaps alone don't show whether spin–orbit coupling has inverted the bands.", "Without spin–orbit coupling, the gap in r²SCAN+rVV10 of a compound of Pb, Bi or Po can be far wider than the real one, as it is in PbTe and Bi₂Te₃.", "With spin–orbit coupling a gap in r²SCAN+rVV10 is usually too narrow, unless the bands are inverted, so it needn't be nearer the real one than the gap without."], "caution": "Some of these results are doubtful; see the notes after them.", "values": {"net_doping_per_cm3": [1e+18, 1e+19, 1e+20, 1e+21], "seebeck_coefficient_microvolt_per_K": {"300 K": [1, 369, 212, 47], "600 K": [-136, -75, 216, 85], "900 K": [-139, -127, 20, 115]}, "seebeck_coefficient_with_scattering_by_density_of_states_microvolt_per_K": {"300 K": [-316, 54, 155, 67], "600 K": [-165, -175, -38, 76], "900 K": [-133, -134, -127, 66]}, "seebeck_coefficient_by_axis_microvolt_per_K": {"best conducting": {"300 K": [-76, 344, 194, 57], "600 K": [-212, -169, 172, 96], "900 K": [-216, -209, -96, 127]}, "second": {"300 K": [6, 378, 204, 47], "600 K": [-21, 47, 262, 84], "900 K": [26, 42, 167, 105]}, "third": {"300 K": [211, 407, 249, 33], "600 K": [8, 79, 235, 70], "900 K": [29, 44, 156, 111]}}, "conductivity_over_relaxation_time_1e18_per_ohm_m_s": {"300 K": [0.14, 0.39, 3.5, 25], "600 K": [2.0, 1.8, 3.2, 23], "900 K": [6.3, 6.1, 5.4, 21]}, "conductivity_over_relaxation_time_by_axis_1e18_per_ohm_m_s": {"best conducting": {"300 K": [0.23, 0.55, 4.7, 29], "600 K": [3.8, 3.3, 4.1, 27], "900 K": [13, 12, 8.9, 24]}, "second": {"300 K": [0.1, 0.34, 3.1, 28], "600 K": [1.4, 1.3, 3.0, 27], "900 K": [3.6, 3.6, 4.3, 24]}, "third": {"300 K": [0.081, 0.29, 2.8, 19], "600 K": [0.93, 0.93, 2.4, 16], "900 K": [2.4, 2.4, 3.0, 14]}}, "undoped_seebeck_coefficient_microvolt_per_K": {"300 K": -168, "600 K": -142, "900 K": -140}, "undoped_seebeck_coefficient_with_scattering_by_density_of_states_microvolt_per_K": {"300 K": -298, "600 K": -164, "900 K": -133}, "undoped_seebeck_coefficient_by_axis_microvolt_per_K": {"best conducting": {"300 K": -218, "600 K": -216, "900 K": -216}, "second": {"300 K": -164, "600 K": -28, "900 K": 24}, "third": {"300 K": 9, "600 K": 0, "900 K": 27}}, "undoped_conductivity_over_relaxation_time_1e18_per_ohm_m_s": {"300 K": 0.17, "600 K": 2.1, "900 K": 6.3}, "undoped_conductivity_over_relaxation_time_by_axis_1e18_per_ohm_m_s": {"best conducting": {"300 K": 0.29, "600 K": 3.9, "900 K": 13}, "second": {"300 K": 0.13, "600 K": 1.4, "900 K": 3.6}, "third": {"300 K": 0.078, "600 K": 0.93, "900 K": 2.4}}, "undoped_carriers_of_each_sign_per_cm3": {"300 K": 9.1e+17, "600 K": 1.5e+19, "900 K": 5.6e+19}, "fermi_level_below_the_valence_band_top_eV": {"300 K": [-0.1, -0.06, 0.01, 0.13], "600 K": [-0.15, -0.13, -0.05, 0.13], "900 K": [-0.17, -0.16, -0.1, 0.11]}, "conductivity_mass_in_electron_masses": {"300 K": [0.74, 0.75, 0.8, 1.1], "600 K": [0.96, 0.96, 0.98, 1.2], "900 K": [1.1, 1.1, 1.1, 1.4]}, "seebeck_mass_in_electron_masses": {"300 K": [2.2, 2.2, 2.3, 1.6], "600 K": [2.0, 2.0, 2.0, 1.5], "900 K": [1.8, 1.8, 1.7, 1.5]}, "highest_power_factor_over_relaxation_time_1e10_W_per_m_K2_s": {"300 K": 17, "600 K": 26, "900 K": 29}, "doping_at_that_power_factor_per_cm3": {"300 K": 2e+20, "600 K": 4e+20, "900 K": 7e+20}, "seebeck_coefficient_at_that_power_factor_microvolt_per_K": {"300 K": 158, "600 K": 166, "900 K": 133}, "gap_of_these_bands_eV": 0.17}, "structure": {"cell": {"a": 6.26, "b": 4.349, "c": 12.386, "beta": 101.61}, "sites": [["Bi", "2e", 0.1125, 0.25, 0.1495], ["Bi", "2e", 0.2796, 0.25, 0.5878], ["Te", "2e", 0.6333, 0.25, 0.2397], ["Te", "2e", 0.8106, 0.25, 0.6152], ["Se", "2e", 0.7451, 0.25, 0.9628]], "relaxed_in": "r²SCAN+rVV10", "starting_structure": "a calculated one from the Alexandria database"}, "ground_state": {"method": "r²SCAN+rVV10", "program": "dft", "energy_above_hull_meV_per_atom": 95, "magnetic_order": "none"}, "notes_on_the_results": {"notes": ["The bands are r²SCAN's, corrected by a fit to HSE06's own levels at 36 k-points. Near the edges the fit misses a point that is left out of it by about 4 meV, on average.", "The bands have a gap of 0.17 eV, against a gap of 0.10 eV in r²SCAN with spin–orbit coupling. HSE06 was made self-consistent on a thin k-mesh, which can widen a narrow gap by about 0.05 eV.", "The sums count the calculated bands' states within 1.2 eV of the band edges, with BoltzTraP2's limit on the Fermi function's argument (fd._FD_XMAX) set to 60. For the second set, our script finds the mean squared velocity at each energy in bins of 0.005 meV, on up to eight randomly shifted k-meshes.", "BoltzTraP2 interpolated the bands from 4,527 k-points that symmetry leaves distinct, and misses further points near the edges by about 1 meV. The crystal's lattice planes lie up to 12.1 Å apart, so each k-point near a band edge was put on a line of 16 across the zone, at right angles to those planes. As a check, the sums were repeated with lines of half as many, and with a Fourier series that is smoother from one line to the next, and on a coarser mesh of the interpolated bands, each time with other random shifts. That changes the given tables of Seebeck coefficients and conductivities by 3% or less, with a coefficient's size taken as at least 86 μV/K and at most 500.", "The undoped crystal's own electrons and holes change the coefficient by 10 μV/K or more up to 10¹⁹ per cm³ at 300 K, up to 10²⁰ at 600 K and up to 10²⁰ at 900 K, and the second set's often at heavier doping and lower temperature too. Those values, of which some even have their sign reversed, hang on the gap, and on giving electrons and holes the same relaxation time.", "The remaining notes are on the crystal's structure and ground state.", "Started from a learned potential's guess instead, DFT relaxes the crystal into another form, with space group P2_1/m and 34.88 Å³ per atom, which is 52 meV per atom lower.", "The crystal lies 95 meV per atom above another structure of this formula, one from the Materials Project in space group R-3m."]}, "run_times": {"this_property": ["r²SCAN single point, 2 runs (10 atoms): 8 s (36 k-points) and 16 s (120 k-points) on 4 vCPUs (AMD EPYC).", "r²SCAN single point with band energies, 3 runs (10 atoms, 72 k-points): from 10 s (bands at 88 k-points) to 17 s (bands at 128 k-points) on 16 vCPUs (AMD EPYC), summing to 41 s.", "r²SCAN single point with band energies, 2 runs (10 atoms, 72 k-points): 16 s (bands at 17 k-points) and 19 s (bands at 34 k-points) on 4 vCPUs (AMD EPYC).", "r²SCAN+SOC single point with band energies, 13 runs (10 atoms, 60 k-points): from 17 s (bands at 8 k-points) to 62 s (bands at 83 k-points) on 16 vCPUs, summing to 8.8 min.", "Gaussian-process model of a hybrid's correction to the bands, 3 runs: 2 to 4 s each on 4 vCPUs (AMD EPYC), summing to 9 s.", "HSE06+SOC single point with band energies, 2 runs (10 atoms, 12 k-points, light settings): 1.9 min (bands at 12 k-points) and 2.7 min (bands at 18 k-points) on 16 vCPUs.", "r²SCAN+SOC single point with band energies, 40 runs (10 atoms, 60 k-points): from 34 s (bands at 95 k-points) to 3.9 min (bands at 96 k-points) on 16 vCPUs (Intel Xeon), summing to 80 min.", "BoltzTraP2, band interpolation and Boltzmann transport, 3 runs (10 atoms, 9 bands, 4,527 irreducible k-points): 3.2 to 4.7 min each on 16 vCPUs (AMD EPYC), summing to 11 min.", "BoltzTraP2, band interpolation and Boltzmann transport (10 atoms, 9 bands, 2,271 irreducible k-points): 89 s on 4 vCPUs (AMD EPYC).", "Together these used 28 vCPU-hours."]}}